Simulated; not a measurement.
{"formula": "Cs3LiU2Se6", "space_group": "C2/m", "property": "Bader charges", "method": {"name": "r²SCAN+rVV10, with Bader's analysis of the density", "program": "our DFT code", "known_error": "In our tests on over 100 crystals, our DFT code's and VASP's mean charges of an element differed by 0.01 e in the median, and by about 0.3 e at most, in perchlorates, where our DFT code's match a calculation with all the electrons."}, "notes": ["A Bader charge is not an oxidation state: in a salt it's usually smaller, and in an alloy it also counts how the atoms share the space.", "Our own script averages the atoms' charges, and gives any maximum of the density on a bond between two like atoms of a non-metal or metalloid to those atoms.", "Electrons between the atoms, as in an electride, count as an atom's unless the density has a maximum there.", "The values leave out spin–orbit coupling.", "The remaining notes are on the crystal's structure and ground state.", "A partly filled 5f shell has several states in r²SCAN, and a calculation can end in one that is up to 0.1 eV per atom above the lowest, with another gap and another ranking of the magnetic orders.", "The ground state's moments on uranium are the spins alone, without the orbital moments that spin–orbit coupling brings. The real moments on uranium, and their order, may be quite different, or they may vanish.", "r²SCAN puts the filled 5f levels of uranium too high and the empty ones too low, which can close a gap, and then makes its magnetic order unreliable.", "The ground state's two gaps alone don't show whether spin–orbit coupling has inverted the bands.", "r²SCAN+rVV10 can give a metal moments that are too large, or that the real one lacks, and can choose the wrong order."], "caution": "The crystal's structure or ground state is in some doubt; see the notes after the results.", "values": {"mean_charges_e": {"Cs": 0.77, "Li": 0.92, "U": 1.98, "Se": -1.2}, "mean_basin_volumes_Å3": {"Cs": 37.1, "Li": 4.6, "U": 21.1, "Se": 38.1}}, "structure": {"cell": {"a": 7.334, "b": 12.727, "c": 8.623, "beta": 106.22}, "sites": [["Cs", "2a", 0, 0, 0], ["Cs", "4g", 0, 0.3424, 0], ["Li", "2d", 0, 0.5, 0.5], ["U", "4h", 0, 0.167, 0.5], ["Se", "4i", 0.2152, 0, 0.6813], ["Se", "8j", 0.2368, 0.3249, 0.6881]], "relaxed_in": "r²SCAN+rVV10", "starting_structure": "a calculated one from the Alexandria database"}, "ground_state": {"method": "r²SCAN+rVV10", "program": "our DFT code", "energy_above_hull_meV_per_atom": 11, "magnetic_order": "ferromagnetic", "kind_of_order_is_decided_in_this_method": false}, "notes_on_the_results": {"notes": ["The remaining notes are on the crystal's structure and ground state.", "The magnetic order is undecided, since the states that were compared may fill their orbitals differently.", "The gap depends on the magnetic order: on the k-points of the final runs in r²SCAN+rVV10, an order with opposed spins at +15.2 meV per U has a gap of about 0.4 eV, where the given order has none.", "The ground state's bands, in r²SCAN+rVV10, touch or overlap only slightly, and that functional can close a real gap."]}, "run_times": {"this_property": ["Our DFT code, r²SCAN+rVV10 single point with Bader charges (12 atoms, 245 k-points, spin-polarised): 1.8 min on 16 vCPUs (Intel Xeon)."]}}